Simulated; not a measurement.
{"formula": "CdSnP2", "space_group": "I-42d", "property": "Seebeck coefficient against doping and temperature", "of": {"carriers": "holes"}, "method": {"name": "Boltzmann equation at a constant relaxation time, on r²SCAN's bands with spin–orbit coupling and without rVV10", "program": "The DFT code and BoltzTraP2 26.3.1", "known_error": "In our tests on 18 doped crystals with gaps under 1 eV in r²SCAN, it missed 76 measured coefficients by 24 μV/K in the median, and nine in ten by under 100."}, "notes": ["BoltzTraP2 interpolated the bands from 164 k-points that symmetry leaves distinct, and misses further points near the edges by about 2 meV.", "Each mass is that of one parabolic band with as many holes and the same conductivity or Seebeck coefficient.", "The values without an axis are for grains of all orientations side by side.", "While one sign of carrier conducts, the coefficient depends on how the relaxation time changes with energy, and not on its length. The second set of values has scattering in proportion to the density of states, which in doped crystals missed measurements by more, nearly always falling short, and sometimes had the wrong sign.", "Doping only moves the Fermi level in the static crystal's bands, which is crude at 10²¹ per cm³. Phonon drag and polarons are left out, and whether the crystal can be so doped or so heated isn't calculated."], "caution": "Some of these results are doubtful; see the notes after them.", "values": {"net_doping_per_cm3": [1e+18, 1e+19, 1e+20, 1e+21], "seebeck_coefficient_microvolt_per_K": {"300 K": [440, 264, 135, 48], "600 K": [599, 404, 227, 90], "900 K": [614, 477, 287, 125]}, "seebeck_coefficient_with_scattering_by_density_of_states_microvolt_per_K": {"300 K": [296, 127, 52, 23], "600 K": [454, 265, 119, 45], "900 K": [-197, 334, 180, 65]}, "seebeck_coefficient_by_axis_microvolt_per_K": {"a": {"300 K": [465, 280, 135, 48], "600 K": [605, 409, 228, 91], "900 K": [617, 479, 288, 125]}, "c": {"300 K": [406, 238, 134, 47], "600 K": [588, 395, 224, 90], "900 K": [609, 473, 285, 125]}}, "conductivity_over_relaxation_time_1e18_per_ohm_m_s": {"300 K": [0.068, 0.63, 5.5, 47], "600 K": [0.055, 0.55, 5.2, 46], "900 K": [0.053, 0.5, 4.9, 44]}, "conductivity_over_relaxation_time_by_axis_1e18_per_ohm_m_s": {"a": {"300 K": [0.058, 0.58, 5.5, 47], "600 K": [0.053, 0.53, 5.2, 46], "900 K": [0.052, 0.49, 4.8, 44]}, "c": {"300 K": [0.086, 0.74, 5.6, 48], "600 K": [0.059, 0.58, 5.4, 46], "900 K": [0.055, 0.52, 5.0, 44]}}, "undoped_seebeck_coefficient_microvolt_per_K": {"600 K": -461, "900 K": -288}, "undoped_seebeck_coefficient_with_scattering_by_density_of_states_microvolt_per_K": {"600 K": -692, "900 K": -449}, "undoped_seebeck_coefficient_by_axis_microvolt_per_K": {"a": {"600 K": -462, "900 K": -286}, "c": {"600 K": -459, "900 K": -290}}, "undoped_conductivity_over_relaxation_time_1e18_per_ohm_m_s": {"600 K": 0.00094, "900 K": 0.028}, "undoped_conductivity_over_relaxation_time_by_axis_1e18_per_ohm_m_s": {"a": {"600 K": 0.00091, "900 K": 0.027}, "c": {"600 K": 0.00099, "900 K": 0.029}}, "undoped_carriers_of_each_sign_per_cm3": {"600 K": 2800000000000000.0, "900 K": 9.7e+16}, "fermi_level_below_the_valence_band_top_eV": {"300 K": [-0.05, 0.01, 0.1, 0.3], "600 K": [-0.19, -0.07, 0.06, 0.28], "900 K": [-0.37, -0.19, 0.0, 0.26]}, "conductivity_mass_in_electron_masses": {"300 K": [0.42, 0.44, 0.51, 0.6], "600 K": [0.51, 0.51, 0.54, 0.61], "900 K": [0.56, 0.56, 0.58, 0.64]}, "seebeck_mass_in_electron_masses": {"300 K": [0.66, 0.76, 1.1, 1.6], "600 K": [1.1, 1.2, 1.3, 1.6], "900 K": [1.4, 1.4, 1.4, 1.6]}, "highest_power_factor_over_relaxation_time_1e10_W_per_m_K2_s": {"300 K": 12, "600 K": 39, "900 K": 69}, "doping_at_that_power_factor_per_cm3": {"300 K": 4e+20, "600 K": 6e+20, "900 K": 8e+20}, "seebeck_coefficient_at_that_power_factor_microvolt_per_K": {"300 K": 78, "600 K": 114, "900 K": 137}, "with_a_coefficient_of_at_least_100_microvolt_per_K": {"highest_power_factor_over_relaxation_time_1e10_W_per_m_K2_s": {"300 K": 12}, "doping_at_that_power_factor_per_cm3": {"300 K": 2e+20}, "seebeck_coefficient_at_that_power_factor_microvolt_per_K": {"300 K": 100}}, "gap_of_these_bands_eV": 0.83}, "structure": {"cell": {"a": 5.911, "c": 11.551}, "sites": [["Cd", "4a", 0, 0, 0], ["Sn", "4b", 0, 0, 0.5], ["P", "8d", 0.2571, 0.25, 0.125]], "relaxed_in": "r²SCAN+rVV10", "starting_structure": "a calculated one from the Materials Project"}, "ground_state": {"method": "r²SCAN+rVV10", "program": "dft", "energy_above_hull_meV_per_atom": 0, "magnetic_order": "none"}, "notes_on_the_results": {"notes": ["The undoped crystal's own electrons and holes change the coefficient by 10 μV/K or more up to 10¹⁸ per cm³ at 900 K, and the second set's often at heavier doping and lower temperature too. Those values hang on the gap, and on giving electrons and holes the same relaxation time. r²SCAN usually makes a gap too narrow. HSE06 gives these bands a gap of 1.24 eV.", "The bands have a gap of 0.83 eV, against a gap of 0.84 eV without spin–orbit coupling.", "Within 0.3 eV of their top, the valence bands have maxima at Γ (one valley), at Γ (one valley, 0.10 eV lower) and at Γ (one valley, 0.16 eV lower).", "The undoped values hang on the gap, and the coefficient above all on the assumption that electrons and holes have the same relaxation time. At 600 and 900 K they hold only for a perfect crystal, since a real one's defects can outnumber so few carriers. At 300 K the gap is too wide for the sums to give them.", "The highest power factor is sought among the dopings of 10¹⁷ to 10²¹ per cm³ that give the coefficient the carriers' own sign, and leave the Fermi level within 0.5 eV of the gap. At 300 K its coefficient is under 100 μV/K in size, so the carriers' own conduction of heat would leave a poor thermoelectric.", "The remaining notes are on the crystal's structure and ground state.", "At its size, the gap in r²SCAN+rVV10 is typically 20 to 40% too narrow, by our tests, and can be under half the real one."]}, "run_times": {"this_property": ["r²SCAN single point, 2 runs (8 atoms): 5 s (75 k-points) and 7 s (200 k-points) on 4 vCPUs (AMD EPYC).", "r²SCAN single point with band energies, 2 runs (8 atoms, 147 k-points): 8 s (bands at 3 k-points) and 15 s (bands at 70 k-points) on 4 vCPUs (AMD EPYC).", "r²SCAN+SOC single point with band energies, 4 runs (8 atoms, 5×5×5 k-mesh): from 15 s (bands at 27 k-points) to 29 s (bands at 19 k-points) on 16 vCPUs, summing to 95 s.", "BoltzTraP2, band interpolation and Boltzmann transport (8 atoms, 16 bands, 164 irreducible k-points): 10 s on 4 vCPUs (Intel Xeon).", "BoltzTraP2, band interpolation and search for valleys (8 atoms, 16 bands, 164 irreducible k-points): 10 s on 4 vCPUs (Intel Xeon).", "Together these used 29 vCPU-minutes."]}}